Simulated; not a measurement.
{"formula": "FrAuNpTe3", "space_group": "Cmcm", "property": "band gap", "method": {"name": "HSE06, without phonons or spin–orbit coupling", "program": "dft", "known_error": "We have no test on such magnets, and in our tests on four magnetic dioxides of actinides HSE06 missed the measured gap by 0.3 eV on average."}, "notes": ["Whether the gap is direct is judged in the zone of the magnetic cell, which is twice as large as the crystal's primitive cell and folds its bands.", "Spin–orbit coupling, which is left out, splits a partly filled f shell, and may change this gap markedly.", "The remaining notes are on the crystal's structure and ground state.", "Nearly all the compounds of Fr from which the hull is built are copies of like elements' compounds, so a missing competing phase is likelier than usual.", "A partly filled 5f shell has several states in r²SCAN, and a calculation can end in one that is up to 0.1 eV per atom above the lowest, with another gap and another ranking of the magnetic orders.", "The ground state's moments on neptunium are the spins alone, without the orbital moments that spin–orbit coupling brings. The real moments on neptunium, and their order, may be quite different, or they may vanish.", "r²SCAN+rVV10 can choose the wrong magnetic order, or give one to a crystal that really has none."], "caution": "The crystal's structure or ground state is in some doubt; see the notes after the results.", "structure": {"cell": {"a": 4.414, "b": 17.074, "c": 11.415}, "sites": [["Fr", "4c", 0, 0.251, 0.25], ["Au", "4c", 0, 0.5379, 0.25], ["Np", "4a", 0, 0, 0], ["Te", "4c", 0, 0.938, 0.25], ["Te", "8f", 0, 0.3776, 0.5462]], "relaxed_in": "r²SCAN+rVV10", "starting_structure": "a guess, made by putting other elements into another crystal's structure, with its cell estimated from like compounds, by learned potentials and a fit to DFT's volumes"}, "values": {"band_gap_eV": 1.1, "gap_type": "indirect", "least_direct_gap_eV": 1.3, "band_gap_with_spin_orbit_eV": null}, "ground_state": {"method": "r²SCAN+rVV10", "program": "dft", "energy_above_hull_meV_per_atom": 0, "band_gap_eV": 0.62, "band_gap_with_spin_orbit_eV": 0.6, "magnetic_order": "antiferromagnetic"}, "notes_on_the_results": {"notes": ["HSE06 with spin–orbit coupling isn't set up here for magnets. The change that the coupling makes in r²SCAN+rVV10 would leave a gap of 1.08 eV, but what it does to this partly filled shell there needn't hold in HSE06.", "The remaining notes are on the crystal's structure and ground state.", "The ground state's band edges weren't searched for again with spin–orbit coupling, so its gap with that may be too wide."]}, "run_times": {"this_property": ["HSE06 single point with band energies, 2 runs (24 atoms, 6 k-points, bands at 3 k-points, spin-polarised): 27 to 49 min each on 32 vCPUs (Intel Xeon).", "PBEsol+U single point, 2 runs (24 atoms, 4 k-points, spin-polarised): 3.7 to 9.4 min each on 4 vCPUs (Intel Xeon).", "PBEsol+U search for the lowest filling of the orbitals (24 atoms, 4 k-points, spin-polarised, light settings): 6.7 min on 4 vCPUs (Intel Xeon).", "Together these used 42 vCPU-hours."]}}